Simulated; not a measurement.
{"formula": "FeP3O9", "space_group": "P-1", "property": "orbital make-up of the electronic states", "method": {"name": "r²SCAN+U (U = 2.5 eV on Fe), with Löwdin's projections of the states", "program": "our DFT code", "known_error": "In our tests on eleven compounds of Cr to Ni, VASP's U, which acts on other orbitals than our DFT code's, gave the d states 1 to 9 points more of the valence edge, in one made the lowest empty state another band's, and moved the d states' centre up by up to 0.4 eV and the anion's p down by up to 0.6 in the five where those were compared, while another choice of orbitals often changes a share by 10 to 60% of itself."}, "notes": ["Our DFT code projects the states on free atoms' orbitals, made orthogonal by Löwdin's method, and our own script averages over energy, so counts and shares are approximate.", "A shell's centre is the mean energy of the middle 80% of its filled states, over all its element's atoms, and its marks are the means around their 10% and 90% points. Its count includes its share of the bonds, so a formally empty shell has one too.", "Energies are from the valence-band top, and states are counted down to −12 eV. A shell may have gaps between its marks, so its centre is a mean and needn't be a level. Weight in a distant band can pull a mark far out, and the centre too.", "The U lowers the filled states of the shell that it acts on and raises the empty ones, so these figures depend on its size.", "The shares of the highest filled and the lowest empty state are means over any states that are degenerate with them. Those within 0.3 eV can differ, since a flatter band nearby can outweigh that state.", "The rest of the states lies in shells that aren't named, such as most elements' outer s, or in no orbital, as between the atoms. Most metals' empty p shells aren't projected on, so their neighbours' counts and shares take in part of that weight.", "The remaining notes are on the crystal's structure and ground state.", "In our tests on oxides, the gap in r²SCAN with a U missed measured ones by 0.5 eV on average, and was about as often too wide as too narrow.", "r²SCAN+U can choose the wrong magnetic order, or give one to a crystal that really has none."], "caution": "Some of these results are doubtful; see the notes after them.", "structure": {"cell": {"a": 6.573, "b": 6.822, "c": 7.269, "alpha": 102.44, "beta": 92.68, "gamma": 93.59}, "sites": [["Fe", "2i", 0.1585, 0.0991, 0.3584], ["P", "2i", 0.1422, 0.2109, 0.9488], ["P", "2i", 0.3326, 0.4475, 0.7051], ["P", "2i", 0.3353, 0.8889, 0.7037], ["O", "2i", 0.0525, 0.8534, 0.1706], ["O", "2i", 0.1265, 0.2497, 0.1576], ["O", "2i", 0.1689, 0.9202, 0.563], ["O", "2i", 0.1746, 0.3416, 0.5526], ["O", "2i", 0.2514, 0.4036, 0.902], ["O", "2i", 0.2878, 0.6818, 0.7547], ["O", "2i", 0.3023, 0.0409, 0.8977], ["O", "2i", 0.4488, 0.0769, 0.3393], ["O", "2i", 0.452, 0.5862, 0.3129]], "relaxed_in": "r²SCAN+U (U = 2.5 eV on Fe)", "starting_structure": "a calculated one from the Alexandria database"}, "values": {"filled_shells": {"Fe 3d": {"electrons_per_atom": 5.6, "centre_eV": -6.21, "lower_mark_eV": -8.1, "upper_mark_eV": -2.4}, "P 3p": {"electrons_per_atom": 1.1, "centre_eV": -6.11, "lower_mark_eV": -10.2, "upper_mark_eV": -2.1}, "O 2p": {"electrons_per_atom": 5.0, "centre_eV": -3.43, "lower_mark_eV": -7.9, "upper_mark_eV": -0.8}}, "shares_within_0.3_eV_of_the_valence_band_top_percent": {"O 2p": 94, "P 3p": 2, "Fe 3d": 1, "the rest": 2}, "shares_within_0.3_eV_of_the_conduction_band_bottom_percent": {"Fe 3d": 90, "O 2p": 8, "P 3p": 1, "the rest": 1}, "shares_of_the_highest_filled_state_percent": {"O 2p": 94, "Fe 3d": 2, "P 3p": 2, "the rest": 2}, "shares_of_the_lowest_empty_state_percent": {"Fe 3d": 92, "O 2p": 5, "P 3p": 1, "the rest": 1}}, "ground_state": {"method": "r²SCAN+U", "program": "our DFT code", "energy_above_hull_meV_per_atom": 61, "magnetic_order": "antiferromagnetic"}, "notes_on_the_results": {"notes": ["What a shell has below the lowest energy that is counted, as in the 2s bands of N, O and F, is left out, so its count can be short. That limit may run through a band here, so the marks and centres of P 3p may depend on it.", "The remaining notes are on the crystal's structure and ground state.", "The crystal lies 61 meV per atom above another structure of this formula, a measured one (COD 1520966) in space group Cc."]}, "run_times": {"this_property": ["Our DFT code, r²SCAN+U single point with density of states (52 atoms, 36 k-points, 336-point k-mesh for the density of states, spin-polarised): 5.8 min on 16 vCPUs (Intel Xeon)."]}}